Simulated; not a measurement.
{"formula": "ZnNb4Te8", "space_group": "F-43m", "property": "band gap and magnetic moments under pressure", "method": {"name": "r²SCAN+rVV10, from cells of slightly less and more volume with the shape and atoms relaxed, at 0 K", "program": "dft", "known_error": "In our tests of r²SCAN on nine mostly stiff crystals without moments, the gap's dE/d ln V was on average 1.0 eV from the measured one and its dE/dP 7 meV per GPa, though a soft crystal's error per GPa can be many times that, and those tests say nothing of a magnet's slopes."}, "notes": ["The remaining notes are on the crystal's structure and ground state.", "r²SCAN+rVV10 can choose the wrong magnetic order, or give one to a crystal that really has none."], "caution": "Some of these results are doubtful; see the notes after them.", "structure": {"cell": {"a": 11.188}, "sites": [["Zn", "4a", 0, 0, 0], ["Nb", "16e", 0.3975, 0.3975, 0.3975], ["Te", "16e", 0.1352, 0.1352, 0.1352], ["Te", "16e", 0.6366, 0.6366, 0.6366]], "relaxed_in": "r²SCAN+rVV10", "starting_structure": "a guess, made by putting other elements into another crystal's structure, and relaxing or resizing it with learned potentials"}, "values": {"gap_slope_with_pressure_meV_per_GPa": -43.4, "gap_slope_with_log_volume_eV": 2.54, "least_direct_gap_slope_with_log_volume_eV": null, "log_moment_slope_with_log_volume": 5.59, "hydrostatic_bulk_modulus_GPa": 58.5}, "ground_state": {"method": "r²SCAN+rVV10", "program": "dft", "energy_above_hull_meV_per_atom": 20, "band_gap_eV": 0.21, "band_gap_with_spin_orbit_eV": 0.0, "magnetic_order": "ferrimagnetic"}, "notes_on_the_results": {"notes": ["With 1% less and more volume (steps of 0.01 in ln V), and the shape and atoms relaxed, in the same magnetic order, the pressure changes by +0.60 and −0.57 GPa, which is a bulk modulus of 58.5 GPa.", "The r²SCAN+rVV10 gap changes by −25 meV when squeezed and by +25 meV when stretched, so dE/d ln V is 2.54 eV and dE/dP is −43.4 meV per GPa.", "The least direct gap changes by −22 meV when squeezed and by +16 meV when stretched. Those make no single slope. The squeezed side alone gives a dE/d ln V of 2.22 eV and the stretched side 1.56, and neither counts as a result.", "The integral of the spin density's size, which is 0.23 μB per atom, changes by −5.88% when squeezed and by +5.30% when stretched, so d ln m/d ln V is 5.59.", "Spin–orbit coupling closes the gap in r²SCAN+rVV10, so these values, which leave it out, may be far off.", "The remaining notes are on the crystal's structure and ground state.", "In its magnetic order, a distortion shifts atoms by up to 0.01 Å, which is averaged out in the structure that is given.", "Calculated moments can open a gap as narrow as this crystal's in one that is really a metal, as r²SCAN's do in TaSe₂, though a real gap may also be wider."]}, "run_times": {"this_property": ["r²SCAN+rVV10 relaxation in a fixed cell, 5 runs (13 atoms, 5×5×5 k-mesh, spin-polarised): from 24 s (1 step) to 50 s (4 steps) on 16 vCPUs (AMD EPYC), summing to 3.1 min.", "r²SCAN+rVV10 single point with band energies, 3 runs (13 atoms, 5×5×5 k-mesh, spin-polarised): from 35 s (bands at 62 k-points) to 38 s (bands at 61 k-points) on 16 vCPUs (AMD EPYC), summing to 1.8 min.", "Together these used 79 vCPU-minutes."]}}